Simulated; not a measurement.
{"material": "amorphous B₈₀C₂₀ at 1.972 g/cm³", "nominal_atomic_percent": {"B": 80.0, "C": 20.0}, "how_its_cells_were_made": "Learned potentials (NEPs) cooled 6 melts of about 100 atoms (starting temperature 2800 to 3000 K) at 6.2 to 26 K/ps, at the stated density. Of several coolings of each, the amorphous one of lowest energy was annealed by the learned potential PET-MAD. The amorphous ones were 6 from NEP89. VASP, in r²SCAN+rVV10 without spin, then relaxed each glass's atoms at 0 K. Springs hindered gas molecules from forming while it was hot, and where there is Si they also hinder any O from bonding to C or H. The density is an input. So fast a quench leaves far more dangling bonds than a real film has, and the composition may really crystallise or unmix.", "cell": "Number 2 of 6. One cell's values scatter about the glass's.", "atoms_in_the_cell": {"B": 80, "C": 20}, "structure": {"method": "A learned potential's quench, last relaxed in r²SCAN+rVV10 by our DFT code.", "cubic_cell_side_angstrom": 9.763, "positions_angstrom": {"B": [[1.22, 2.16, 1.58], [4.34, 2.19, 0.61], [1.0, 9.17, 5.92], [6.3, 6.63, 8.09], [0.73, 6.29, 1.75], [9.37, 8.86, 5.06], [3.33, 2.12, 8.78], [7.88, 8.2, 4.71], [2.64, 8.31, 9.67], [2.02, 6.1, 0.64], [1.21, 2.25, 4.67], [7.35, 4.06, 2.62], [2.48, 4.35, 0.22], [6.2, 5.74, 6.44], [7.42, 0.14, 4.34], [6.74, 5.44, 3.67], [4.02, 2.8, 3.81], [4.01, 2.87, 5.61], [7.22, 5.09, 5.29], [5.58, 6.85, 3.73], [4.98, 2.79, 8.73], [6.07, 8.21, 2.75], [2.63, 2.59, 0.65], [3.55, 6.77, 0.54], [3.58, 1.23, 6.2], [9.39, 4.08, 9.53], [8.22, 3.77, 5.48], [3.57, 1.02, 3.29], [6.74, 3.75, 4.34], [2.37, 7.38, 1.99], [3.62, 3.87, 8.04], [5.01, 8.36, 6.67], [9.14, 8.1, 3.42], [1.48, 6.47, 3.33], [5.22, 4.54, 8.78], [4.82, 0.81, 1.89], [7.87, 3.19, 0.09], [7.89, 4.15, 8.27], [2.84, 1.8, 4.7], [6.42, 0.75, 8.37], [2.24, 4.65, 3.63], [6.89, 6.8, 5.07], [9.73, 1.05, 4.38], [9.54, 2.43, 0.21], [2.78, 0.92, 7.7], [3.78, 9.43, 7.16], [7.37, 2.38, 8.27], [6.02, 0.93, 4.83], [4.68, 5.28, 3.53], [7.96, 0.41, 2.51], [5.3, 1.62, 3.32], [0.71, 2.99, 8.55], [8.51, 5.48, 3.07], [2.24, 0.5, 2.06], [8.18, 2.92, 3.81], [9.49, 4.05, 4.35], [8.16, 1.4, 9.57], [9.66, 1.21, 8.54], [0.16, 3.62, 1.6], [6.35, 9.31, 0.64], [5.54, 2.65, 4.69], [4.61, 5.33, 5.9], [2.49, 7.55, 4.2], [6.31, 1.88, 1.64], [2.44, 9.07, 8.16], [3.87, 8.22, 1.27], [2.23, 4.58, 5.55], [5.23, 7.05, 5.65], [3.76, 3.8, 1.37], [1.07, 0.26, 7.52], [0.87, 9.39, 3.92], [4.08, 6.46, 4.58], [2.42, 6.01, 4.63], [5.31, 1.74, 6.2], [4.74, 0.03, 5.69], [5.36, 3.69, 0.56], [0.78, 5.01, 0.62], [4.16, 5.17, 0.17], [1.26, 1.27, 3.17], [0.71, 1.52, 6.27]], "C": [[6.77, 3.39, 1.29], [2.19, 8.99, 4.77], [9.54, 6.67, 2.88], [5.2, 8.96, 1.68], [6.25, 9.09, 8.89], [2.24, 3.27, 8.88], [2.39, 8.9, 1.31], [1.23, 3.83, 4.64], [5.96, 1.95, 7.67], [8.4, 1.38, 3.66], [3.54, 4.25, 6.43], [9.75, 2.54, 7.22], [8.55, 3.35, 7.01], [3.36, 0.22, 4.76], [5.86, 8.11, 7.97], [3.67, 4.16, 2.96], [8.98, 3.97, 2.82], [7.57, 8.72, 3.15], [6.59, 5.2, 8.12], [7.34, 0.7, 1.07]]}}, "density": {"method": "It's an input.", "g_per_cm3": 1.97}, "pressure": {"method": "The static pressure at that density, in r²SCAN+rVV10 by our DFT code.", "known_error": "It was within 1.5 GPa of VASP's in 19 films. It depends on the quench, and isn't a prediction of a deposited film's stress.", "gpa": -8.6}, "thermal_conductivity": {"method": "Calculated by the harmonic theory of Allen and Feldman, in r²SCAN+rVV10 without spin, by our plane-wave PAW DFT code. That relaxed the cell's atoms again at its volume, to 0.003 eV/Å, and found its force constants by perturbation theory, at 500 eV and the k-point (¼, ¼, ¼). They were interpolated to 4×4×4 wavevectors. The long-ranged forces of the Born charges are left out in this cell, where the filled and empty levels at that k-point, which may be a defect's, lie within 0.5 eV, and the levels there are smeared by 0.05 eV. A mode's diffusivity sums its couplings to the others by the heat flux, and we gave that sum's delta function a Gaussian's standard deviation of 2.1 meV, which is four spacings of the lower half of the modes. The modes have Bose–Einstein statistics, and the structure is frozen at every temperature. Anharmonicity, the long free paths of sound waves, any electrons' heat and a film's interfaces are left out.", "known_error": "It failed its check, and can read far too low. For 17 films of silicon nitride, silicon and carbon at room temperature, it gave a median 0.7 of the measured value, and 0.4 to 1.0 for eight in ten. It told them apart no better than one constant does. Hydrogenated silicon came out at a third of the measured value, and a bulk diamond-like carbon at under a tenth. Three carbon films read 0.8 to 1.5 at room temperature, and 0.4 to 0.9 at 100 K.", "cautions": ["Some of these results are doubtful; see the notes after them."], "at_300_k_w_per_m_k": 1.39, "along_x_y_and_z_at_300_k_w_per_m_k": [1.36, 1.47, 1.33], "by_temperature_w_per_m_k": {"100 K": 0.41, "150 K": 0.719, "200 K": 0.994, "250 K": 1.22, "300 K": 1.39, "400 K": 1.62, "500 K": 1.76, "600 K": 1.84}, "notes_on_the_results": {"cautions": ["In this cell, halving or doubling the Gaussian changes the value at 100 K by 22%."]}}, "run_times": ["r²SCAN+rVV10 relaxation, perturbation theory and Allen–Feldman sums in our DFT code (100 atoms): 291 s on 16 vCPUs (AMD EPYC)."]}